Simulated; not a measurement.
{"formula": "BaLaCuTiO6", "space_group": "Pmma", "property": "effective masses", "method": {"name": "r²SCAN without spin–orbit coupling or phonons, as the bare bands' conductivity masses, averaged over each edge's carriers at 300 K", "program": "The DFT code and BoltzTraP2 26.3.1", "known_error": "We have no test on magnets, whose masses depend strongly on the functional."}, "notes": ["A carrier's mass is the harmonic mean over directions.", "The distance to the next band is the least at one k-point, among the states within 0.1 eV of the edge.", "The moments are held in their order, which a real crystal may have lost at 300 K. Another order, even of nearly the same energy, can halve or double a heavy mass.", "Values are capped at 50 mₑ. A heavier mass is only rough, and the interpolation's noise can make it far too light.", "The remaining notes are on the crystal's structure and ground state.", "r²SCAN can choose the wrong magnetic order, or give one to a crystal that really has none."], "caution": "Some of these results are doubtful; see the notes after them.", "values": {"electron_mass_mₑ": 1.4, "electron_masses_by_direction_mₑ": {"along a": 0.93, "along b": 0.99, "along c": "over 50"}, "electron_density_of_states_mass_mₑ": 2.9, "effective_density_of_conduction_states_at_300_K_per_cm3": 1.2e+20, "distance_to_the_next_conduction_band_of_its_spin_eV": 0.0, "hole_mass_mₑ": 0.88, "hole_masses_by_direction_mₑ": {"along b": 0.32, "along a": 3.9, "along c": "over 50"}, "hole_density_of_states_mass_mₑ": 3.1, "effective_density_of_valence_states_at_300_K_per_cm3": 1.4e+20, "distance_to_the_next_valence_band_of_its_spin_eV": 0.0}, "structure": {"cell": {"a": 5.573, "b": 3.926, "c": 22.075}, "sites": [["Ba", "2e", 0.25, 0, 0.0643], ["Ba", "2e", 0.25, 0, 0.805], ["La", "2e", 0.25, 0, 0.3197], ["La", "2e", 0.25, 0, 0.5612], ["Cu", "2f", 0.25, 0.5, 0.4395], ["Cu", "2f", 0.25, 0.5, 0.6822], ["Ti", "2f", 0.25, 0.5, 0.1934], ["Ti", "2f", 0.25, 0.5, 0.9353], ["O", "2b", 0, 0.5, 0], ["O", "2d", 0, 0.5, 0.5], ["O", "2e", 0.25, 0, 0.1958], ["O", "2e", 0.25, 0, 0.4386], ["O", "2e", 0.25, 0, 0.6765], ["O", "2e", 0.25, 0, 0.9353], ["O", "4j", -0.0002, 0.5, 0.6211], ["O", "4j", 0.0006, 0.5, 0.871], ["O", "4j", 0.0147, 0.5, 0.2579]], "relaxed_in": "r²SCAN", "starting_structure": "a calculated one from the Materials Project"}, "ground_state": {"method": "r²SCAN", "program": "dft", "energy_above_hull_meV_per_atom": 25, "magnetic_order": "antiferromagnetic"}, "notes_on_the_results": {"notes": ["Electrons: 0.93 mₑ along a, 0.99 along b and 320 along c, with a harmonic mean of 1.43. Their density-of-states mass, with all bands and valleys, is 2.86 mₑ. Two bands of one spin meet at the edge, to within 5 meV.", "Holes: 0.32 mₑ along b, 3.94 along a and 230 along c, with a harmonic mean of 0.88. Their density-of-states mass, with all bands and valleys, is 3.15 mₑ. Two bands of one spin meet at the edge, to within 5 meV.", "The gap of these bands, 0.43 eV, is well under HSE06's, 1.72, but HSE06 can overstate the gaps of such compounds, so either may be the nearer.", "The real crystal may be a metal, without these band edges.", "The magnetic cell is twice as large as the crystal's primitive cell. That folds the bands, so the next band can be the same one, brought from another wavevector.", "The remaining notes are on the crystal's structure and ground state.", "Without a U, the gap in r²SCAN of a compound with moments on an open d shell can be several times too narrow."]}, "run_times": {"this_property": ["r²SCAN single point with band energies, 13 runs (80 atoms, 40 k-points, spin-polarised): from 43 s (bands at 2 k-points) to 5.0 min (bands at 104 k-points) on 16 vCPUs, summing to 47 min.", "BoltzTraP2, band interpolation and Boltzmann transport (80 atoms, 20 bands, 607 irreducible k-points): 11 s on 4 vCPUs (AMD EPYC).", "Together these used 13 vCPU-hours."]}}